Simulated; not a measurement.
{"material": "ZnO with Cd on 16.7% of the cation sites, stress-free", "series": ["ZnO with 8 X on cation sites, in a cell of 48 formula units, stress-free: the element X changes", "ZnO with n Cd on cation sites, in a cell of 48 formula units, stress-free: the number n changes", "Wurtzites with 8 Cd on cation sites, in a cell of 48 formula units, stress-free: the host changes"], "method": "Plane-wave PAW DFT in our DFT code, with static nuclei, in a neutral periodic cell of 48 formula units, Zn40Cd8O48. Structures were searched with the learned potential PET-MAD, which also proposed the steps, and relaxed on r²SCAN+rVV10's forces at the k-point (¼, ¼, ¼). Values in r²SCAN, PBEsol and LDA are each relaxed again in that functional, on its own lattice, and HSE06's are single points on the r²SCAN+rVV10 structures. Energies, gaps and charges are taken on four k-points that include Γ, after a search for lower electronic states, which also tries spin in the main method, and in the others if the gap is narrow. A gap is between the last filled and the first empty level there, a defect's included. The smooth cutoff is centred at 570 eV, or 510 eV in HSE06. The cell's size and c/a are free, and it keeps its hexagonal or cubic shape. The cations are in one fixed quasi-random arrangement. Coordinations are Hoppe's effective ones, with their weighted bond lengths. The layered structure is the wurtzite's own cell, relaxed with each column's mean buckling held at zero, so it needn't be a minimum. Rock salt and zinc blende have a quasi-random arrangement of their own. Two cells' levels are lined up by the mean electrostatic potential at their O atoms. There is no vibrational, surface or interface energy.", "known_errors": ["The checks against measurements give mean differences, for r²SCAN+rVV10 unless another method is named. Our marks were set beforehand. A value's is in brackets, and changes between compositions or stresses have to be within 50% of their size, with 80% going the right way.", "The lattice constant a, against AlScN and GaScN films: 0.8% off on 13 values (mark 1%); the changes are 31% off; 9 of 9 go the right way. This met our marks.", "The ratio c/a, against AlScN, AlBN, GaScN and ZnMgO films: 0.9% off on 20 values (mark 1.5%); the changes are 33% off; 12 of 12 go the right way. This met our marks.", "The HSE06 gap, against AlScN, AlBN, AlYN and ZnMgO films: 12% off on 13 values (mark 10%); the changes are 39% off; 7 of 8 go the right way. This missed our marks.", "The dopant's share past which rock salt is lower than wurtzite, against where it first appears in films: 33% off on 4 values (mark 25%). This missed our marks. It's 49% against 35 to 40% in AlScN, 37% against 58% in ZnMgO, and 19% against 30% in AlCrN.", "Other dopants weren't checked, nor the effects of vacancies or strain.", "VASP's r²SCAN+rVV10 differs by 1% on 7 energies (of 339 meV per formula unit on average).", "In undoped crystals, on 33 energies (of 350 meV per formula unit on average), the differences from the RPA are 3% for r²SCAN+rVV10, 5% for r²SCAN, 9% for PBEsol, 6% for LDA and 4% for HSE06.", "A doped cell's stress-free phases are searched twice, the second time harder. So a lower form may remain.", "Another quasi-random arrangement of the dopants changed 36 energies between phases by 5% on average, and 27 meV per formula unit at most."], "energy_over_the_wurtzite_phase_meV_per_formula_unit": {"layered hexagonal (held flat)": {"r²SCAN+rVV10": 102.0, "r²SCAN": 113.1, "PBEsol": 115.3, "LDA": 117.6, "HSE06": 127.4, "methods_agree_on_the_sign": "yes"}, "rock salt": {"r²SCAN+rVV10": 129.7, "r²SCAN": 184.8, "PBEsol": 202.0, "LDA": 193.4, "HSE06": 248.3, "methods_agree_on_the_sign": "yes"}, "zinc blende": {"r²SCAN+rVV10": 18.3, "r²SCAN": 18.8, "PBEsol": 14.8, "LDA": 13.9, "HSE06": 23.1, "methods_agree_on_the_sign": "yes"}}, "lowest_of_these": {"r²SCAN+rVV10": "wurtzite", "r²SCAN": "wurtzite", "PBEsol": "wurtzite", "LDA": "wurtzite", "HSE06": "wurtzite"}, "changes": {"from": "ZnO, stress-free", "the layered hexagonal (held flat) phase's energy over the wurtzite phase's, in meV per formula unit": {"r²SCAN+rVV10": -5.6, "r²SCAN": -5.7, "PBEsol": -6.4, "LDA": -6.8, "HSE06": -3.8, "methods_agree_on_the_sign": "yes"}, "the rock salt phase's energy over the wurtzite phase's, in meV per formula unit": {"r²SCAN+rVV10": -22.0, "r²SCAN": -21.1, "PBEsol": -22.2, "LDA": -23.3, "HSE06": -15.1, "methods_agree_on_the_sign": "yes"}, "the zinc blende phase's energy over the wurtzite phase's, in meV per formula unit": {"r²SCAN+rVV10": 0.9, "r²SCAN": 0.8, "PBEsol": 0.8, "LDA": 0.7, "HSE06": 0.2, "methods_agree_on_the_sign": "too close to tell"}, "the wurtzite phase's gap, in eV": {"r²SCAN+rVV10": -0.32, "r²SCAN": -0.32, "PBEsol": -0.29, "LDA": -0.32, "HSE06": -0.4, "methods_agree_on_the_sign": "yes"}, "the wurtzite phase's last filled and first empty levels, in eV": {"HSE06": [-0.04, -0.43]}}, "phases": {"wurtzite": {"search": "PET-MAD relaxed 51 starts, of which 51 kept this phase, and r²SCAN+rVV10 refined 2.", "r²SCAN+rVV10": {"a_A": 3.288, "c_A": 5.269, "c_over_a": 1.603, "mean_u": 0.3813, "least_and_most_buckling_of_a_column_A": [0.42, 0.68], "volume_per_cation_site_A3": 24.66, "by_element": {"Zn": {"coordination": 4.0, "bond_A": 1.971, "bader_charge_e": 1.29}, "Cd": {"coordination": 4.0, "bond_A": 2.171, "bader_charge_e": 1.21}, "O": {"coordination": 3.9, "bond_A": 1.99, "bader_charge_e": -1.27}}}, "r²SCAN": {"a_A": 3.298, "c_A": 5.286}, "PBEsol": {"a_A": 3.289, "c_A": 5.289}, "LDA": {"a_A": 3.247, "c_A": 5.227}, "gap_eV": {"r²SCAN+rVV10": 0.89, "r²SCAN": 0.94, "PBEsol": 0.43, "LDA": 0.49, "HSE06": 2.17}}, "layered hexagonal (held flat)": {"r²SCAN+rVV10": {"a_A": 3.476, "c_A": 4.524, "c_over_a": 1.301, "mean_u": 0.5, "least_and_most_buckling_of_a_column_A": [0.0, 0.0], "volume_per_cation_site_A3": 23.67, "by_element": {"Zn": {"coordination": 4.3, "bond_A": 2.027, "bader_charge_e": 1.31}, "Cd": {"coordination": 4.8, "bond_A": 2.215, "bader_charge_e": 1.24}, "O": {"coordination": 4.3, "bond_A": 2.05, "bader_charge_e": -1.29}}}, "r²SCAN": {"a_A": 3.483, "c_A": 4.552}, "PBEsol": {"a_A": 3.475, "c_A": 4.558}, "LDA": {"a_A": 3.434, "c_A": 4.494}, "gap_eV": {"r²SCAN+rVV10": 1.07, "r²SCAN": 1.12, "PBEsol": 0.59, "LDA": 0.67, "HSE06": 2.26}, "last_filled_and_first_empty_levels'_shifts_from_the_wurtzite_phase_eV": {"HSE06": [-0.05, 0.03]}}, "rock salt": {"search": "PET-MAD relaxed 51 starts, of which 51 kept this phase, and r²SCAN+rVV10 refined 2.", "r²SCAN+rVV10": {"a_A": 4.336, "volume_per_cation_site_A3": 20.38, "by_element": {"Zn": {"coordination": 5.9, "bond_A": 2.139, "bader_charge_e": 1.33}, "Cd": {"coordination": 5.9, "bond_A": 2.271, "bader_charge_e": 1.26}, "O": {"coordination": 5.8, "bond_A": 2.156, "bader_charge_e": -1.32}}}, "r²SCAN": {"a_A": 4.35}, "PBEsol": {"a_A": 4.345}, "LDA": {"a_A": 4.293}, "gap_eV": {"r²SCAN+rVV10": 1.01, "r²SCAN": 1.02, "PBEsol": 0.36, "LDA": 0.52, "HSE06": 2.08}, "last_filled_and_first_empty_levels'_shifts_from_the_wurtzite_phase_eV": {"HSE06": [0.22, 0.13]}}, "zinc blende": {"search": "PET-MAD relaxed 51 starts, of which 51 kept this phase, and r²SCAN+rVV10 refined 2.", "r²SCAN+rVV10": {"a_A": 4.619, "volume_per_cation_site_A3": 24.63, "by_element": {"Zn": {"coordination": 4.0, "bond_A": 1.97, "bader_charge_e": 1.28}, "Cd": {"coordination": 4.0, "bond_A": 2.171, "bader_charge_e": 1.2}, "O": {"coordination": 3.9, "bond_A": 1.99, "bader_charge_e": -1.27}}}, "r²SCAN": {"a_A": 4.634}, "PBEsol": {"a_A": 4.627}, "LDA": {"a_A": 4.569}, "gap_eV": {"r²SCAN+rVV10": 0.79, "r²SCAN": 0.84, "PBEsol": 0.34, "LDA": 0.39, "HSE06": 2.05}, "last_filled_and_first_empty_levels'_shifts_from_the_wurtzite_phase_eV": {"HSE06": [0.0, -0.12]}}}, "r²SCAN+rVV10_structure_of_the_wurtzite_phase": {"cell_A": [[9.863, 0.0, 0.0], [0.0, 11.388, 0.0], [0.0, 0.0, 10.538]], "fractional_positions": {"Zn": "0.0011 0.0014 0.9997; 0.1639 0.2468 0.9989; 0.9993 0.1637 0.2509; 0.1611 0.4094 0.2468; 0.9950 0.0012 0.4998; 0.1598 0.2497 0.5013; 0.9981 0.1665 0.7501; 0.1594 0.4096 0.7545; 0.0034 0.5019 0.9959; 0.1614 0.7529 0.9994; 0.0026 0.6706 0.2509; 0.1629 0.9225 0.2446; 0.9976 0.5019 0.5064; 0.1571 0.7550 0.4993; 0.9975 0.6660 0.7492; 0.1591 0.9210 0.7543; 0.3298 0.0000 0.0008; 0.4985 0.2489 0.0036; 0.3297 0.1705 0.2454; 0.5039 0.4055 0.2477; 0.5040 0.2452 0.4949; 0.3293 0.1640 0.7542; 0.3288 0.4939 0.0075; 0.5001 0.7501 0.9945; 0.4991 0.9257 0.2512; 0.5065 0.7546 0.5063; 0.5020 0.9221 0.7491; 0.8345 0.2517 0.9957; 0.6696 0.1645 0.2546; 0.6733 0.9989 0.5007; 0.8345 0.2483 0.5047; 0.6694 0.1644 0.7454; 0.8382 0.4162 0.7527; 0.6668 0.5005 0.9954; 0.8394 0.7487 0.9963; 0.8394 0.9182 0.2532; 0.6717 0.4999 0.5077; 0.8363 0.7498 0.5034; 0.6738 0.6709 0.7523; 0.8379 0.9159 0.7454", "Cd": "0.3302 0.0029 0.4977; 0.5034 0.4070 0.7509; 0.3319 0.6677 0.2447; 0.3315 0.4957 0.4880; 0.3291 0.6718 0.7527; 0.6691 0.0007 0.9991; 0.8398 0.4146 0.2511; 0.6692 0.6712 0.2511", "O": "0.9983 0.0030 0.1866; 0.1613 0.2462 0.1865; 0.9967 0.1653 0.4395; 0.1446 0.4091 0.4329; 0.9986 0.0043 0.6872; 0.1649 0.2460 0.6901; 0.9988 0.1661 0.9377; 0.1655 0.4123 0.9423; 0.0156 0.5105 0.1823; 0.1537 0.7617 0.1847; 0.9977 0.6639 0.4392; 0.1493 0.9146 0.4309; 0.0016 0.5003 0.6941; 0.1483 0.7614 0.6858; 0.0027 0.6651 0.9359; 0.1653 0.9180 0.9416; 0.3313 0.0041 0.1915; 0.5030 0.2406 0.1911; 0.3297 0.1849 0.4321; 0.5203 0.4091 0.4367; 0.3293 0.9977 0.7042; 0.4974 0.2279 0.6808; 0.3326 0.1671 0.9429; 0.4973 0.4161 0.9568; 0.3334 0.4814 0.1973; 0.5010 0.7700 0.1784; 0.3330 0.6850 0.4547; 0.5143 0.9144 0.4377; 0.3181 0.4909 0.6939; 0.5148 0.7581 0.6929; 0.3295 0.6625 0.9631; 0.4859 0.9128 0.9346; 0.6714 0.9995 0.2052; 0.8336 0.2350 0.1823; 0.6721 0.1642 0.4427; 0.8346 0.4145 0.4574; 0.6713 0.9988 0.6908; 0.8340 0.2512 0.6930; 0.6653 0.1822 0.9313; 0.8361 0.4188 0.9422; 0.6558 0.4938 0.1807; 0.8488 0.7591 0.1825; 0.6689 0.6653 0.4574; 0.8348 0.9131 0.4415; 0.6806 0.5068 0.6948; 0.8366 0.7514 0.6902; 0.6690 0.6681 0.9418; 0.8488 0.9103 0.9315"}}, "run_times": ["one phase's search with PET-MAD, and its r²SCAN+rVV10 relaxations in our DFT code, 6 runs (96 atoms): 60 to 192 s each on 8 vCPUs (AMD EPYC, Intel Xeon).", "one route's r²SCAN+rVV10 relaxations and elastic bands in our DFT code, with starts and steps from PET-MAD (96 atoms): 442 s on 8 vCPUs (AMD EPYC).", "r²SCAN+rVV10 single points in our DFT code, with a search for lower electronic states and Bader charges (96 atoms): 981 s on 8 vCPUs (Intel Xeon).", "the phases, bands and saddle relaxed again in r²SCAN, in our DFT code, with steps from PET-MAD (96 atoms): 408 s on 8 vCPUs (Intel Xeon).", "r²SCAN single points in our DFT code, with a search for lower electronic states (96 atoms): 144 s on 8 vCPUs (Intel Xeon).", "the phases, bands and saddle relaxed again in PBEsol, in our DFT code, with steps from PET-MAD (96 atoms): 311 s on 8 vCPUs (AMD EPYC).", "PBEsol single points in our DFT code, with a search for lower electronic states (96 atoms): 785 s on 8 vCPUs (Intel Xeon).", "the phases, bands and saddle relaxed again in LDA, in our DFT code, with steps from PET-MAD (96 atoms): 325 s on 8 vCPUs (Intel Xeon).", "LDA single points in our DFT code, with a search for lower electronic states (96 atoms): 641 s on 8 vCPUs (Intel Xeon).", "HSE06 single points in our DFT code, with a search for lower electronic states (96 atoms): 4,422 s on 16 vCPUs (AMD EPYC)."]}